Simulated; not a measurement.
{"material": "amorphous Ge₂₆Sb₁₇Se₅₇", "family": "selector and phase-change alloys", "design": {"base": "Se", "second": "Ge", "second_percent": 26, "third": "Sb", "third_percent": 17, "fourth": null, "fourth_percent": 0}, "nominal_atomic_percent": {"Ge": 26.0, "Sb": 17.0, "Se": 57.0}, "method": "One cell of this glass, which learned potentials quenched from the melt and DFT then relaxed. One cell's values scatter about the glass's. The melts were cooled under a load, which was chosen to bring six trial glasses near their measured densities. So fast a quench leaves more disorder than a real glass has, and the composition may really crystallise or unmix. VASP then calculated the cells in r²SCAN+rVV10 at one k-point, without spin. A cell counts as relaxed if no force is over 0.15 eV/Å. A learned potential proposes how the ions follow a strain or a field, and directions in which it slides are pinned. That can leave one cell's modulus a fifth too high. The moduli are Voigt's averages, an upper bound. Neighbours are counted within 0.4 Å of the sum of their covalent radii but not across four-membered rings, and their means are over the atoms. The mean bond length averages each kind of bond's median. The formation energy is from the elements' crystals and molecules, whose runs had their own cutoff and k-meshes, with no correction. The electrons' responses are plain r²SCAN's. The spectrum is of independent electrons on a finer mesh, with the empty bands raised by HSE06's shift. Tauc's line is fitted where α is 100,000 to 400,000 per cm. The index is at 1550 nm, from that spectrum alone. The index leaves out the defects' absorption, below the Tauc gap or under 0.25 eV in r²SCAN. A nearly gapless cell's index can be a fifth from the others'.", "check_against_measurements": {"summary": "Against measurements on chalcogenide films and glasses, this method's mean error, and its root-mean-square error in a change, were: density 3% low and 4% (32 cases, and 1 with no value); Young's modulus 14% low and 20% (32 cases); index 7% high and 11% (18 cases); dielectric constant κ 4% high and 24% (8 cases, and 2 with no value); Tauc gap 22% low and 29% (27 cases). Over amorphous materials of all sorts, they were 1% high and 2% for 50 bond lengths, and 1% high and 13% for 53 coordination numbers. Between like materials the Tauc gap did no better than predicting no change. There were too few cases to judge dielectric constant κ. No formation energy or thermal conductivity was compared.", "properties": {"density": {"bar": "met", "least_change_taken_as_resolved": "10%"}, "Young's modulus": {"bar": "missed, with an error in a change of 20%, against a bar of 13% and 44% for predicting no change", "least_change_taken_as_resolved": "22%"}, "refractive index": {"bar": "missed, with an error in a change of 11%, against a bar of 3.5% and 22% for predicting no change", "least_change_taken_as_resolved": "13%"}, "mean bond length": {"bar": "missed, with an error in a change of 2.7% among films, against a bar of 2% and 22% for predicting no change", "least_change_taken_as_resolved": "4%"}, "mean coordination number": {"bar": "missed, with an error in a change of 13% (15% among films), against a bar of 10% and 69% for predicting no change", "least_change_taken_as_resolved": "17%"}}, "failed": {"Tauc gap, between like materials": "an error in a change of 29%, against a bar of 9% and 24% for predicting no change"}}, "atoms_in_the_cell": {"Ge": 25, "Sb": 16, "Se": 55}, "density_g_per_cm3": 4.786, "youngs_modulus_gpa": 21.054, "mean_coordination": 2.729, "mean_bond_length_angstrom": 2.503, "formation_energy_ev_per_atom": -0.17, "static_dielectric_constant": 17.404, "refractive_index": 3.074, "tauc_gap_ev": 1.44, "bulk_modulus_gpa": 15.597, "shear_modulus_gpa": 8.256, "electronic_dielectric_constant": 8.836, "hse06_gap_between_levels_at_gamma_ev": 0.935, "failures": [], "structure_from_the_learned_potential": {"cubic_cell_side_angstrom": 14.031, "positions_angstrom": {"Ge": [[6.213, 0.13, 2.735], [6.064, 7.02, 9.361], [6.779, 1.394, 11.884], [3.436, 13.922, 8.67], [13.678, 8.274, 10.538], [0.507, 7.797, 0.163], [7.794, 5.178, 5.667], [3.766, 8.485, 11.42], [10.255, 3.035, 13.242], [4.755, 3.188, 2.872], [0.96, 10.884, 8.85], [8.897, 12.645, 9.393], [6.075, 3.321, 4.98], [12.669, 2.098, 3.882], [5.841, 0.912, 8.705], [12.254, 5.077, 5.759], [7.697, 4.732, 11.584], [9.223, 13.931, 7.346], [9.731, 10.649, 6.607], [7.864, 9.052, 1.024], [2.307, 13.716, 1.062], [11.35, 13.105, 4.62], [4.54, 6.723, 3.29], [8.84, 6.189, 0.462], [9.399, 4.291, 3.817]], "Sb": [[3.378, 5.431, 7.137], [4.171, 9.88, 7.816], [10.664, 10.641, 12.041], [11.102, 7.136, 8.388], [13.511, 1.232, 13.968], [6.614, 9.574, 3.421], [0.276, 10.764, 2.906], [12.353, 12.076, 13.882], [12.929, 1.582, 9.8], [1.571, 4.271, 1.979], [2.649, 12.121, 5.306], [5.064, 11.751, 13.97], [7.654, 13.068, 13.795], [11.685, 8.576, 4.546], [1.145, 5.056, 12.272], [2.444, 1.389, 10.698]], "Se": [[6.752, 13.231, 10.35], [4.35, 3.095, 6.647], [4.388, 5.133, 1.508], [6.817, 7.271, 13.85], [13.034, 3.154, 1.74], [12.073, 10.921, 6.001], [6.517, 0.909, 4.939], [10.025, 8.035, 1.394], [2.706, 6.251, 4.753], [13.121, 7.25, 6.466], [2.617, 6.974, 13.474], [1.006, 2.869, 9.016], [13.245, 5.865, 13.849], [8.156, 12.867, 2.299], [11.502, 0.176, 6.97], [3.532, 11.716, 9.624], [10.69, 4.587, 7.415], [6.906, 6.791, 3.725], [1.917, 0.01, 6.873], [9.319, 8.497, 5.659], [8.422, 12.39, 5.667], [3.545, 13.56, 12.917], [10.296, 2.041, 4.137], [5.836, 1.855, 1.177], [4.269, 8.966, 2.518], [8.465, 4.137, 1.575], [0.292, 13.756, 10.902], [1.845, 8.478, 9.55], [11.802, 10.937, 2.11], [5.444, 6.983, 7.041], [2.579, 2.299, 3.309], [13.865, 9.464, 12.638], [1.508, 10.091, 6.475], [12.746, 6.124, 10.135], [8.947, 10.336, 8.818], [8.933, 2.501, 11.12], [9.962, 5.546, 12.501], [10.465, 13.047, 11.083], [5.373, 2.681, 10.255], [12.449, 9.725, 9.22], [12.68, 2.994, 12.112], [11.124, 0.291, 0.434], [11.397, 5.697, 3.612], [13.671, 13.999, 3.99], [4.416, 12.574, 2.407], [5.981, 9.329, 9.877], [7.905, 1.834, 7.675], [5.098, 11.62, 6.086], [13.916, 3.44, 5.452], [8.163, 10.563, 13.092], [0.522, 8.165, 2.512], [1.623, 11.306, 0.824], [4.419, 6.138, 10.798], [8.11, 5.862, 9.399], [2.16, 3.135, 13.707]]}}, "structure_relaxed_by_dft": {"cubic_cell_side_angstrom": 14.116, "positions_angstrom": {"Ge": [[6.172, 0.151, 2.624], [6.109, 7.404, 9.506], [6.946, 1.29, 11.725], [3.59, 13.614, 9.063], [13.87, 8.378, 10.55], [0.595, 7.751, 0.113], [7.657, 4.867, 5.753], [3.49, 8.358, 11.568], [10.172, 2.822, 13.098], [4.567, 3.156, 2.91], [0.416, 12.103, 8.461], [8.941, 12.745, 9.324], [5.957, 3.128, 4.949], [12.779, 2.16, 3.993], [5.902, 0.952, 8.321], [12.276, 5.163, 5.901], [7.753, 4.851, 11.579], [9.305, 14.047, 7.291], [9.67, 10.745, 6.524], [8.114, 8.938, 0.958], [2.628, 13.814, 0.606], [11.407, 13.153, 4.522], [4.726, 6.695, 3.459], [8.981, 6.009, 0.579], [9.413, 4.221, 3.983]], "Sb": [[3.603, 5.547, 7.276], [3.599, 9.835, 8.069], [11.072, 10.713, 11.738], [11.011, 7.271, 8.396], [13.662, 1.2, 14.041], [6.619, 10.135, 2.823], [0.594, 10.831, 2.65], [12.727, 12.146, 13.728], [13.35, 1.758, 9.956], [1.381, 4.324, 1.958], [2.624, 12.573, 5.575], [5.477, 11.267, 0.324], [7.721, 12.963, 13.815], [11.768, 8.657, 4.598], [0.894, 4.947, 12.216], [2.839, 1.201, 11.12]], "Se": [[6.785, 13.292, 10.18], [4.308, 3.117, 6.711], [4.281, 5.153, 1.645], [6.975, 7.105, 14.035], [12.937, 3.184, 1.828], [12.036, 10.982, 6.029], [6.007, 0.684, 4.916], [10.235, 7.863, 1.39], [2.861, 6.38, 4.922], [13.172, 7.332, 6.562], [2.615, 6.774, 13.477], [1.288, 3.169, 9.552], [13.249, 5.931, 14.012], [8.337, 13.368, 2.199], [11.616, 14.109, 6.864], [2.445, 11.452, 9.875], [10.678, 4.779, 7.605], [6.99, 6.595, 3.985], [1.919, 0.215, 7.386], [9.331, 8.61, 5.508], [8.373, 12.53, 5.64], [3.966, 13.379, 12.736], [10.475, 2.146, 4.631], [5.643, 1.914, 1.159], [4.402, 8.807, 2.438], [8.733, 3.95, 1.679], [0.308, 14.013, 11.453], [1.812, 7.614, 9.759], [12.198, 10.894, 1.821], [5.705, 7.065, 7.182], [2.367, 2.31, 3.306], [0.079, 9.466, 12.671], [1.142, 10.596, 6.504], [12.477, 6.446, 10.368], [9.016, 10.418, 8.778], [8.99, 2.627, 10.859], [10.022, 5.352, 12.653], [10.529, 13.135, 11.039], [5.404, 2.534, 10.217], [12.81, 10.161, 9.445], [12.651, 3.047, 12.267], [11.272, 0.116, 0.229], [11.314, 5.754, 3.8], [13.724, 0.007, 3.984], [4.365, 12.672, 2.262], [5.692, 9.708, 9.834], [8.213, 1.971, 7.561], [4.819, 11.675, 6.639], [13.978, 3.558, 5.574], [8.549, 10.529, 13.24], [0.764, 8.223, 2.43], [1.872, 11.361, 0.511], [4.694, 6.21, 10.949], [8.356, 6.704, 9.976], [2.005, 3.137, 13.779]]}}, "run_times": ["melt and quench on a learned NEP in LAMMPS, and an anneal on PET-MAD-S 1.6, 6 runs (96 to 104 atoms): 801 to 1,024 s each on 4 vCPUs (AMD EPYC, Intel Xeon).", "r²SCAN+rVV10 relaxation in VASP, 6 runs (96 to 104 atoms): 418 to 2,261 s each on 16 vCPUs (AMD EPYC, Intel Xeon).", "r²SCAN response to a field in VASP, 4 runs (96 to 104 atoms): 1,197 to 3,010 s each on 16 vCPUs (AMD EPYC, Intel Xeon).", "r²SCAN+rVV10 force constants in VASP, 4 runs (96 to 104 atoms): 426 to 805 s each on 16 vCPUs (AMD EPYC, Intel Xeon).", "r²SCAN+rVV10 elastic constants in VASP, 6 runs (96 to 104 atoms): 668 to 1,481 s each on 16 vCPUs (AMD EPYC).", "HSE06 levels in VASP, 4 runs (96 to 104 atoms): 176 to 365 s each on 16 vCPUs (AMD EPYC, Intel Xeon).", "r²SCAN optical spectrum in VASP, 4 runs (96 to 104 atoms): 462 to 840 s each on 16 vCPUs (AMD EPYC)."]}